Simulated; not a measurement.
{"formula": "NaLiNpS3", "space_group": "P2_1/m", "property": "effective masses", "method": {"name": "r²SCAN without spin–orbit coupling or phonons, as the bare bands' conductivity masses, averaged over each edge's carriers at 300 K", "program": "The DFT code and BoltzTraP2 26.3.1"}, "notes": ["A carrier's mass is the harmonic mean over directions.", "The distance to the next band is the least at one k-point, among the states within 0.1 eV of the edge.", "The moments are held in their order, which a real crystal may have lost at 300 K. Another order, even of nearly the same energy, can halve or double a heavy mass.", "Values are capped at 50 mₑ. A heavier mass is only rough, and the interpolation's noise can make it far too light.", "In reality an actinide's 5f bands are much changed by spin–orbit coupling and by correlation, which are left out, so the figures for any edge that is made of them are only a rough guide.", "The remaining notes are on the crystal's structure and ground state.", "A partly filled 5f shell has several states in r²SCAN, and a calculation can end in one that is up to 0.1 eV per atom above the lowest, with another gap and another ranking of the magnetic orders.", "The ground state's moments on neptunium are the spins alone, without the orbital moments that spin–orbit coupling brings. The real moments on neptunium, and their order, may be quite different, or they may vanish.", "r²SCAN puts the filled 5f levels of neptunium too high and the empty ones too low, so the real gap may be much wider than r²SCAN's.", "With spin–orbit coupling a gap in r²SCAN is usually too narrow, so it needn't be nearer the real one than the gap without.", "r²SCAN can choose the wrong magnetic order, or give one to a crystal that really has none."], "caution": "Some of these results are doubtful; see the notes after them.", "structure": {"cell": {"a": 6.891, "b": 4.029, "c": 9.469, "beta": 92.88}, "sites": [["Na", "2e", 0.0895, 0.25, 0.1792], ["Li", "2e", 0.7969, 0.25, 0.4755], ["Np", "2e", 0.4042, 0.25, 0.8146], ["S", "2e", 0.0835, 0.25, 0.6619], ["S", "2e", 0.4506, 0.25, 0.3312], ["S", "2e", 0.7243, 0.25, 0.0083]], "relaxed_in": "r²SCAN", "starting_structure": "a calculated one from the Alexandria database"}, "values": {"electron_mass_mₑ": 13, "electron_masses_by_direction_mₑ": {"along b": 4.5, "along [101]": "over 50", "at 19° from [10−1]": "over 50"}, "electron_density_of_states_mass_mₑ": 19, "effective_density_of_conduction_states_at_300_K_per_cm3": 2.1e+21, "distance_to_the_next_conduction_band_of_its_spin_eV": 0.0, "hole_mass_mₑ": 9.8, "hole_masses_by_direction_mₑ": {"along b": 4.3, "at 7° from [101]": 17, "at 25° from [10−1]": "over 50"}, "hole_density_of_states_mass_mₑ": 12, "effective_density_of_valence_states_at_300_K_per_cm3": 1.1e+21, "distance_to_the_next_valence_band_of_its_spin_eV": 0.0}, "ground_state": {"method": "r²SCAN", "program": "dft", "energy_above_hull_meV_per_atom": 33, "magnetic_order": "antiferromagnetic"}, "notes_on_the_results": {"notes": ["Electrons: 4.48 mₑ along b, 75 along [101] and 310 at 19° from [10−1], with a harmonic mean of 12.5. Their density-of-states mass, with all bands and valleys, is 19.0 mₑ. At the edge's own wavevector, the next band of its spin lies 0.02 eV higher. Among the states within 0.1 eV of the edge, that vertical distance falls to zero.", "Holes: 4.28 mₑ along b, 17.3 at 7° from [101] and 72 at 25° from [10−1], with a harmonic mean of 9.83. Their density-of-states mass, with all bands and valleys, is 12.5 mₑ. At the edge's own wavevector, the next band of its spin lies 0.02 eV lower. Among the states within 0.1 eV of the edge, that vertical distance falls to zero.", "The gap of these bands, 1.17 eV, is well under HSE06's, 2.42, so their edges may be other states than the real ones, or have other shapes.", "The magnetic cell is twice as large as the crystal's primitive cell. That folds the bands, so the next band can be the same one, brought from another wavevector."], "on_the_method": {"known_error": "We have no test on magnets or on bands as narrow as its electrons' and holes', whose masses depend strongly on the functional, and whose real carriers often hop as small polarons."}}, "run_times": {"this_property": ["r²SCAN single point with band energies, 6 runs (24 atoms, 80 k-points, spin-polarised): from 72 s (bands at 33 k-points) to 4.5 min (bands at 320 k-points) on 16 vCPUs (Intel Xeon), summing to 16 min.", "BoltzTraP2, band interpolation and Boltzmann transport (24 atoms, 24 bands, 371 irreducible k-points): 6 s on 4 vCPUs (AMD EPYC).", "Together these used 4.1 vCPU-hours."]}}